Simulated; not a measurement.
{"formula": "LiFe(SeO4)2", "space_group": "C2/m", "property": "relaxed structure and formation energy", "method": {"name": "r²SCAN+U (U = 2.5 eV on Fe)", "program": "dft", "known_error": "On oxides and halides with a U in our tests, it missed measured formation enthalpies by 0.03 eV per atom and volumes by 1% on average. Its competing phases and elements may have used any of our builds. Put on one zero, their energies agreed within 0.13 meV per atom in nine of ten, but about one magnetic run in fifty ended in another state."}, "notes": ["A learned potential took the relaxation's first steps, and DFT finished it. No distortion of lower symmetry was looked for, except any that an order of spins or orbitals brings, so the crystal may be unstable against one.", "The hull is built from a list of measured and predicted phases of these elements, in the same method. Most of those were relaxed by a learned potential and then loosely by DFT, which in a few left the potential's cell as it was.", "The energies of the metals with a U, and of O₂, F₂ and Cl₂, each have a shift that is fitted to measured formation enthalpies.", "A label such as O1 counts that element's sites, in the structure's order.", "Through its 6 O, Li shares edges with 2 Fe, and corners with 6 Se. Through its 6 O, Fe shares edges with 2 Li, and corners with 6 Se. Through its 4 O, Se shares corners with 3 Li and 3 Fe.", "The formation energy is relative to bcc Li, Fe's fitted energy, trigonal Se and O₂'s fitted energy.", "Our list of phases has no other structure of this formula, so none was compared.", "Its gap is called direct or indirect in the zone of the magnetic cell, which is twice as large as the crystal's primitive cell and folds its bands.", "In our tests on oxides, the gap in r²SCAN with a U missed measured ones by 0.5 eV on average, and was about as often too wide as too narrow.", "r²SCAN+U can choose the wrong magnetic order, or give one to a crystal that really has none."], "structure": {"cell": {"a": 8.171, "b": 5.449, "c": 6.567, "beta": 92.33}, "sites": [["Li", "2a", 0, 0, 0], ["Fe", "2c", 0, 0, 0.5], ["Se", "4i", 0.3478, 0, 0.2582], ["O", "4i", 0.2416, 0, 0.0477], ["O", "4i", 0.2381, 0, 0.4641], ["O", "8j", 0.03, 0.2546, 0.7274]], "relaxed_in": "r²SCAN+U (U = 2.5 eV on Fe)", "before_relaxation": {"source": "a calculated one, made by putting other elements into a structure from the Materials Project or the Crystallography Open Database and relaxing it with the learned potential PET-OMat", "space_group": "C2/m", "cell": {"a": 8.355, "b": 5.505, "c": 6.858, "beta": 93.97}, "sites": [["Li", "2a", 0, 0, 0], ["Fe", "2c", 0, 0, 0.5], ["Se", "4i", 0.3411, 0, 0.2674], ["O", "4i", 0.2318, 0, 0.061], ["O", "4i", 0.2349, 0, 0.4669], ["O", "8j", 0.0363, 0.2536, 0.7195]]}}, "values": {"formation_energy_eV_per_atom": -1.201, "energy_above_hull_meV_per_atom": 6, "band_gap_eV": 2.4, "gap_is_direct": false, "least_direct_gap_eV": 2.42, "density_g_per_cm3": 3.96, "volume_Å3_per_atom": 12.17, "magnetic_order": "antiferromagnetic", "kind_of_order_is_decided_in_this_method": true, "net_moment_μB_per_formula_unit": 0.0, "dimensions_of_bonding": 3, "is_polar": false, "nearest_neighbours_Å": {"Se–O": 1.6, "Fe–O": 1.97, "Li–O": 1.99}, "neighbours": {"Li": "6 O (2 at 1.99 and 4 at 2.29 Å, the nearest two 180° apart) [LiO₆ octahedron, uneven bonds, angles 75 to 105°]", "Fe": "6 O (2 at 1.97 and 4 at 2.05 Å) [FeO₆ octahedron, angles 85 to 95°]", "Se": "4 O (1 at 1.60, 1 at 1.65 and 2 at 1.67 Å) [SeO₄ tetrahedron, angles 106 to 114°]", "O1": "1 Se at 1.60 Å and 1 Li at 1.99 Å", "O2": "1 Se at 1.65 Å and 1 Fe at 1.97 Å (Se–O–Fe 132°)", "O3": "1 Se at 1.67 Å, 1 Fe at 2.05 Å and 1 Li at 2.29 Å"}, "shortest_distances_of_other_pairs_Å": {"Li–Fe": 3.28}, "lowest_mixture_of_other_formulas": [{"formula": "Fe2(SeO4)3", "space_group": "P2_1/c", "share_of_atoms": 0.708, "formation_energy_eV_per_atom": -1.024, "structure_is_from": "the Materials Project"}, {"formula": "Li2SeO4", "space_group": "R-3", "share_of_atoms": 0.292, "formation_energy_eV_per_atom": -1.654, "structure_is_from": "the Materials Project"}], "energy_above_that_mixture_meV_per_atom": 6}, "notes_on_the_results": {"notes": ["Occupations of the d shells' natural orbitals, out of 1 for each spin, with U = 2.5 eV on Fe: Fe, majority 1.00 × 2, 0.99 × 3 and minority 0.24, 0.23, 0.10, 0.09, 0.06."]}, "run_times": {"relaxation_and_ground_state": ["The learned potential PET-OMat, first guess at the structure, which DFT may not use (12 atoms): 8 s on 4 vCPUs (AMD EPYC).", "r²SCAN+U single point, 11 runs: from 5 s (12 atoms, 48 k-points, light settings) to 17 s (12 atoms, 48 k-points, spin-polarised, light settings) on 4 vCPUs, summing to 1.9 min.", "r²SCAN+U single point, 5 runs (spin-polarised): from 8 s (12 atoms, 300 k-points) to 22 s (24 atoms, 150 k-points) on 16 vCPUs, summing to 60 s.", "r²SCAN+U relaxation, 2 runs (12 atoms, spin-polarised): 9 s (60 k-points, 8 steps) and 17 s (144 k-points, 7 steps) on 16 vCPUs.", "r²SCAN+U search for the lowest filling of the orbitals (12 atoms, 18 k-points, spin-polarised, light settings): 8 s on 4 vCPUs (Intel Xeon).", "r²SCAN+U single point with band energies, 3 runs (24 atoms, 150 k-points, spin-polarised): from 34 s (bands at 155 k-points) to 45 s (bands at 53 k-points) on 16 vCPUs, summing to 1.9 min.", "Together these used 62 vCPU-minutes."]}}